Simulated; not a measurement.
{"formula": "VCrPt14", "space_group": "P4/mmm", "property": "electric field gradients and quadrupole couplings", "method": {"name": "r²SCAN", "program": "dft", "known_error": "In our tests on 74 crystals, none a known magnet or with a U, 83 quadrupole couplings lay typically 10% from the measured ones, but small ones can be far off, and in four salts with nearly degenerate d orbitals Fe's Mössbauer splittings were mostly 1.6 to 3 times too large."}, "notes": ["Spin–orbit coupling is left out, which can move the gradients at and beside Pt. In our tests it moved some heavy elements' by next to nothing, and Bi's in Bi₂Se₃ by over half.", "The gradients are those of the magnetic state, whose order, uneven filling of the orbitals or slight distortion can give a site a gradient or an asymmetry that the structure's symmetry forbids.", "The remaining notes are on the crystal's structure and ground state.", "r²SCAN puts the magnetic metals Cr, Fe and Co too low in energy beside many of their compounds, so one that has been made can seem unstable, most of all where that element is among its competing phases.", "r²SCAN can give a metal moments that are too large, or that the real one lacks, and can choose the wrong order."], "caution": "Some of these results are doubtful; see the notes after them.", "values": {"sites": null}, "structure": {"cell": {"a": 5.519, "c": 7.886}, "sites": [["V", "1a", 0, 0, 0], ["Cr", "1c", 0.5, 0.5, 0], ["Pt", "1b", 0, 0, 0.5], ["Pt", "1d", 0.5, 0.5, 0.5], ["Pt", "2e", 0, 0.5, 0.5], ["Pt", "2f", 0, 0.5, 0], ["Pt", "8r", 0.2492, 0.2492, 0.2408]], "relaxed_in": "r²SCAN", "starting_structure": "a calculated one from the Alexandria database"}, "ground_state": {"method": "r²SCAN", "program": "dft", "energy_above_hull_meV_per_atom": 15, "magnetic_order": "antiferromagnetic", "kind_of_order_is_decided_in_this_method": false}, "notes_on_the_results": {"notes": ["The gradients are for atoms at rest. Vzz is the tensor's principal value of largest size, in 10²¹ V/m², and η its asymmetry. A site's number counts its element's sites in the structure's order. None is given as a value, since a gradient at Pt didn't settle.", "The gradient at Pt1 didn't settle, since its Vzz of about −0.80 changes by 0.30 on a coarser mesh of k-points.", "At Pt2, Vzz = −1.93 along c and η = 0. A coarser mesh of k-points changes it by 15%.", "The gradient at Pt3 didn't settle, since its Vzz of about +3.07 changes by 0.94 on a coarser mesh of k-points.", "At Pt4, Vzz = −6.71 along c and η = 0.97. A coarser mesh of k-points changes it by 7%.", "At Pt5, Vzz = +2.10 along its bonds to Pt and V and η = 0.69. A coarser mesh of k-points changes it by 8%.", "By Löwdin's projections, Pt2's d orbitals hold 9.03 electrons, and dxy + dx²−y² − (dxz + dyz)/2 − dz² is −0.10, with z along the axis of Vzz; Pt4's d orbitals hold 8.92 electrons, and dxy + dx²−y² − (dxz + dyz)/2 − dz² is +0.06, with z along the axis of Vzz; Pt5's d orbitals hold 8.94 electrons, and dxy + dx²−y² − (dxz + dyz)/2 − dz² is −0.01, with z along the axis of Vzz. These counts move charge from anions to cations, so they compare only between sites with like neighbours, and to about 0.03 electron. A positive imbalance makes Vzz more positive, but uneven p orbitals, which aren't counted, often outweigh it.", "Vzz at other sites: V −0.86, Cr +1.66.", "At another element's site that isn't called unsure, a coarser mesh of k-points may change the gradient by up to a quarter, or by 0.04 × 10²¹ V/m² where it is small.", "The remaining notes are on the crystal's structure and ground state.", "The magnetic order is undecided, since the lowest states are too close to rank with confidence."]}, "run_times": {"this_property": ["r²SCAN single point with electric field gradients, 4 runs (32 atoms, spin-polarised, 800 eV cutoff): from 2.8 min (128 k-points) to 9.6 min (200 k-points) on 16 vCPUs (Intel Xeon), summing to 25 min.", "r²SCAN single point (32 atoms, 432 k-points, spin-polarised): 5.0 min on 16 vCPUs (Intel Xeon).", "Together these used 7.9 vCPU-hours."]}}